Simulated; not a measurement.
{"subject": "A step of wet etching: the Si–Ge bond of Si(GeH₃)₃–GeH₃, attacked in water by OH⁻, with 3 further water molecules", "context": "The cluster is a free molecule that stands for one site of SiGe, with no lattice to hold it. The etchant is met in TMAH, KOH and ammonia baths. Clusters and etchants are crossed systematically, so this needn't be a workable etch, and one step's rate isn't a film's etch rate.", "cluster_smiles": "[GeH3][Si:1]([GeH3])([GeH3])[GeH3:2]", "etchant_smiles": "[OH-:3]", "numbered_atoms": "1 is the centre, 2 leaves it, and 3 or an atom like it attacks. Protons on N, O, S and halogens are free to move, so the names are of the starting forms.", "total_charge": -1, "method": {"search": "A learned potential (OrbMol-v2), with a correction for the solvent that we fitted to DFT, searched at random for the complexes, intermediates and saddles, with protons passing directly or by way of the other molecules. It kept only paths on which the named etchant breaks the named bond, though a water may bind the centre too, and which leave the cluster's other bonds whole. So an attack by another of the molecules, on another bond or on a capping group may be faster. Most of that search ran on a quicker network that we taught to copy the potential, which then refined the lowest. All structures are closed shells, so no path by way of radicals, or of the solid's own electrons and holes, was searched.", "structures_and_vibrations": "B3LYP-D4 in PySCF, in a C-PCM continuum of water with SMD's radii (but at least 2 Å for metals), then converged the lowest candidates, followed each saddle downhill to both its ends by relaxations in short steps, and gave the vibrations, by differences of its forces. Its basis is def2-SVP on H to F, and def2-TZVP on heavier atoms without the main groups' f functions, with diffuse functions on N, chalcogens and halogens. Every structure, vibration and energy here is from DFT or beyond. ", "energies": "Final energies are single points by PySCF, in the def2-TZVPD basis with density fitting, in SMD's continuum of water at 25 °C, with SMD18's radii for Br and I and at least 2 Å for each metal. Elements past Kr have def2's scalar-relativistic core potentials, and there is no other relativity, no spin–orbit coupling and no counterpoise correction. The second continuum is C-PCM, with 1.2 times the van der Waals radii (1.32 Å for H, and at least 2.4 Å for metals) and no surface tensions. The values in a vacuum are on the same structures. There most ions with two or more negative charges don't bind their last electrons, which only the basis holds in. CCSD(T) is a composite estimate of its basis limit in a vacuum, with ωB97M-V's solvation energy added: Hartree–Fock in quadruple zeta, MP2's correlation extrapolated from triple and quadruple zeta (both by PySCF), and Psi4's DLPNO-CCSD(T) less its local MP2 in triple zeta, with its normal cut-offs, but for a tight one on pairs and looser ones on triples. The bases are jun-cc-pV(n+d)Z for H, B to F and Al to Cl, cc-pwCVnZ for the d block, and aug-cc-pwCVnZ less its highest diffuse shell for the heavier p block, with core potentials from Cu on. The d block's outer cores and the heavier p block's d shells are correlated, and other cores are frozen. On 14 small reactions of ours, the local approximation was 0.014 eV (0.6% of their mean size) from canonical CCSD(T) on average, and at most 0.04 eV (3%), and bound every complex a little too weakly.", "charges_and_bond_orders": "Charges, Wiberg's bond orders (both in intrinsic atomic orbitals) and frontier levels are ωB97M-V's in SMD. Atoms are numbered by their lines in that point's own structure, and angles are in degrees.", "free_energies": "A free energy adds to each method's energy the zero-point and thermal terms of a rigid rotor and harmonic oscillator, with Grimme's free-rotor entropy for soft modes, at 1 mol/L. Each state is the lowest arrangement that was found for it, with no symmetry number or entropy of conformers, so values are for one bond. Changes of conformer and of hydrogen bonds, the moves of protons away from an intermediate's centre or within the reactants' and products' complexes, and a metal's uptake of water are all taken to be fast.", "barriers_and_rates": "The barrier is the largest rise in free energy along the path, from the separate reactants, their complex, or any intermediate that is reached before that rise's top. B3LYP-D4, with estimated thermal terms, judges which minima off the path are so reached. But where such a minimum seemed deep enough to raise the barrier, and its way in lay within about 30 kJ/mol of that top, ωB97M-V at 25 °C settles it for all methods. Every method's barrier is along the path that is lowest by ωB97M-V, which needn't be its own lowest. Rates are Eyring's, with no tunnelling or recrossing. The continuum is that of pure water at 25 °C at every temperature, which is a rough stand-in for a hot or concentrated bath, and its own entropy is counted in the energy. Bringing molecules together costs a gas's entropy here, so a barrier from the separate reactants probably grows too fast with temperature, by roughly 15 kJ/mol in 100 K, and these rates give no reliable activation energy."}, "known_errors": "These calculations missed their check against measurements, in every method. On 31 measured rates of molecules in water, ωB97M-V's barriers are 13 kJ/mol (17%) off on average, which is over a hundredfold in rate. It orders 49 of 53 clearly different pairs of molecules' rates rightly, but its differences are about as far off as the measured ones are large. Against 19 etch rates of Si, Ge and their compounds, each taken as one site's barrier, it's 27 kJ/mol (30%) off, and orders only 16 of 21 clear pairs rightly, so it doesn't predict selectivities. Its 22 activation energies are 30 kJ/mol (51%) too low on average. No molecule tested an oxidation, fluoride's attack on Si, or any bond of Si or Ge but Si–O, and nothing tested HfO₂, ZrO₂, a low-k film or any III–V compound but AlN. For bonds of Ge, ωB97M-V rightly makes SiGe slower than Si in TMAH, but with a barrier 40 kJ/mol (46%) too high. That of Ge in H₂O₂ is 57 (83%) too high, which wrongly makes it slower than Si there, though it really etches far faster. Water's own path also runs in such a bath, so a barrier above water's doesn't mean that this etchant slows the step. In our own tests, three new searches in place of the one, with an earlier and less thorough way of following them up, moved 102 barriers by 4 kJ/mol (6%) on average, 13 of them by over 10, and by at most 26. Converging and vibrating the structures again in a triple-zeta basis on every atom moved 21 smaller cases' barriers by 1.2 kJ/mol (1.4%) on average, and by at most 4. The forces leave out the grid's response. Adding it, on a finer grid, moved 34 structures' free energies by 0.3 kJ/mol on average (0.4% of a typical barrier), and by at most 3.", "separate_reactants": {"about": "The zero of every level is the cluster alone at 1 mol/L, and the etchant together with its waters at 1 mol/L, each in the continuum.", "cluster": {"centre": "Si2", "centre's_charge": -0.01, "centre's_neighbours": [{"atoms": "Si2–Ge5", "group": "GeH₃, which leaves", "length_ang": 2.39, "bond_order": 0.99, "charge": 0.26}, {"atoms": "Si2–Ge1", "group": "GeH₃", "length_ang": 2.391, "bond_order": 0.99, "charge": 0.26, "angle_from_the_leaving_atom": 110}, {"atoms": "Si2–Ge3", "group": "GeH₃", "length_ang": 2.39, "bond_order": 0.99, "charge": 0.26, "angle_from_the_leaving_atom": 110}, {"atoms": "Si2–Ge4", "group": "GeH₃", "length_ang": 2.39, "bond_order": 0.99, "charge": 0.26, "angle_from_the_leaving_atom": 109}], "highest_filled_eV": -9.429, "lowest_empty_eV": 1.187}, "etchant_with_its_waters": {"molecules": "OH⁻ + 3 H₂O", "highest_filled_eV": -9.85}}, "mechanism": "associative: the centre takes a new group, and the bond breaks afterwards", "lowest_path_found": [{"point": "the reactants' complex", "molecules": "Ge₄SiH₁₂ + OH⁻ + 3 H₂O", "free_energy_at_25_C_kJ_per_mol": {"ωB97M-V": 28.9, "PBE0-D3(BJ)": 30.4, "r²SCAN-D4": 28.7, "LC-ωPBE-D3(BJ)": 29.6, "ωB97M-V in C-PCM": 43.5}, "energy_without_thermal_terms_by_ωB97M-V_kJ_per_mol": -27.8, "centre": "Si2", "centre's_charge": -0.02, "centre's_neighbours": [{"atoms": "Si2–Ge5", "group": "GeH₃, which leaves", "length_ang": 2.393, "bond_order": 0.99, "charge": 0.25}, {"atoms": "Si2–Ge1", "group": "GeH₃", "length_ang": 2.39, "bond_order": 0.99, "charge": 0.26, "angle_from_the_leaving_atom": 110}, {"atoms": "Si2–Ge3", "group": "GeH₃", "length_ang": 2.393, "bond_order": 0.99, "charge": 0.25, "angle_from_the_leaving_atom": 113}, {"atoms": "Si2–Ge4", "group": "GeH₃", "length_ang": 2.391, "bond_order": 0.99, "charge": 0.26, "angle_from_the_leaving_atom": 108}], "imaginary_modes_counted_as_real_per_cm": ["90i"]}, {"point": "saddle 1", "what": "Between the two ends of its descents, Si2–O8 forms.", "unstable_mode_per_cm": "125i", "that_mode_mostly_changes": ["Si2–O8"], "free_energy_at_25_C_kJ_per_mol": {"ωB97M-V": 55.5, "PBE0-D3(BJ)": 61.9, "r²SCAN-D4": 56.8, "LC-ωPBE-D3(BJ)": 65.9, "ωB97M-V in C-PCM": 44.9}, "energy_without_thermal_terms_by_ωB97M-V_kJ_per_mol": -14.3, "centre": "Si2", "centre's_charge": 0.18, "centre's_neighbours": [{"atoms": "Si2–Ge5", "group": "GeH₃, which leaves", "length_ang": 2.468, "bond_order": 0.85, "charge": 0.09}, {"atoms": "Si2–Ge1", "group": "GeH₃", "length_ang": 2.389, "bond_order": 0.97, "charge": 0.24, "angle_from_the_leaving_atom": 98}, {"atoms": "Si2–Ge3", "group": "GeH₃", "length_ang": 2.385, "bond_order": 0.97, "charge": 0.25, "angle_from_the_leaving_atom": 98}, {"atoms": "Si2–Ge4", "group": "GeH₃", "length_ang": 2.387, "bond_order": 0.97, "charge": 0.24, "angle_from_the_leaving_atom": 98}, {"atoms": "Si2–O8", "group": "OH", "length_ang": 2.312, "bond_order": 0.17, "charge": -0.9, "hydrogen_bonds_accepted": 2, "angle_from_the_leaving_atom": 180}]}, {"point": "intermediate 1", "what": "an adduct", "molecules": "Ge₄SiH₁₃O⁻ + 3 H₂O", "free_energy_at_25_C_kJ_per_mol": {"ωB97M-V": 33.2, "PBE0-D3(BJ)": 42.8, "r²SCAN-D4": 39.6, "LC-ωPBE-D3(BJ)": 53.2, "ωB97M-V in C-PCM": 21.4}, "energy_without_thermal_terms_by_ωB97M-V_kJ_per_mol": -32.2, "centre": "Si2", "centre's_charge": 0.47, "centre's_neighbours": [{"atoms": "Si2–Ge5", "group": "GeH₃, which leaves", "length_ang": 2.929, "bond_order": 0.4, "charge": -0.22}, {"atoms": "Si2–Ge1", "group": "GeH₃", "length_ang": 2.385, "bond_order": 0.96, "charge": 0.21, "angle_from_the_leaving_atom": 82}, {"atoms": "Si2–Ge3", "group": "GeH₃", "length_ang": 2.388, "bond_order": 0.96, "charge": 0.21, "angle_from_the_leaving_atom": 82}, {"atoms": "Si2–Ge4", "group": "GeH₃", "length_ang": 2.388, "bond_order": 0.96, "charge": 0.21, "angle_from_the_leaving_atom": 81}, {"atoms": "Si2–O8", "group": "OH", "length_ang": 1.79, "bond_order": 0.5, "charge": -0.86, "hydrogen_bonds_accepted": 2, "angle_from_the_leaving_atom": 177}], "imaginary_modes_counted_as_real_per_cm": ["21i"]}, {"point": "held point 1", "what": "No lower saddle was found for this part, in which Si2–Ge5 breaks. In its place this is the structure relaxed with Si2–Ge5 held apart, from which DFT falls to the bonded side when it's let go.", "force_left_on_that_bond_eV_per_ang": 0.09, "free_energy_at_25_C_kJ_per_mol": {"ωB97M-V": 48.3, "PBE0-D3(BJ)": 68.4, "r²SCAN-D4": 63.7, "LC-ωPBE-D3(BJ)": 74.1, "ωB97M-V in C-PCM": 58.2}, "energy_without_thermal_terms_by_ωB97M-V_kJ_per_mol": -6.6, "centre": "Si2", "centre's_charge": 0.58, "centre's_neighbours": [{"atoms": "Si2–Ge5", "group": "GeH₃, which leaves", "length_ang": 4.707, "bond_order": 0, "charge": -0.49}, {"atoms": "Si2–Ge1", "group": "GeH₃", "length_ang": 2.397, "bond_order": 0.97, "charge": 0.22, "angle_from_the_leaving_atom": 73}, {"atoms": "Si2–Ge3", "group": "GeH₃", "length_ang": 2.395, "bond_order": 0.96, "charge": 0.22, "angle_from_the_leaving_atom": 73}, {"atoms": "Si2–Ge4", "group": "GeH₃", "length_ang": 2.403, "bond_order": 0.95, "charge": 0.21, "angle_from_the_leaving_atom": 71}, {"atoms": "Si2–O8", "group": "OH", "length_ang": 1.701, "bond_order": 0.7, "charge": -0.84, "hydrogen_bonds_accepted": 2, "angle_from_the_leaving_atom": 177}]}, {"point": "intermediate 2", "what": "an intermediate with the bond broken and a new group on the centre", "molecules": "Ge₃SiH₁₀O + GeH₃⁻ + 3 H₂O", "free_energy_at_25_C_kJ_per_mol": {"ωB97M-V": 31.0, "PBE0-D3(BJ)": 42.3, "r²SCAN-D4": 35.7, "LC-ωPBE-D3(BJ)": 55.0, "ωB97M-V in C-PCM": 25.8}, "energy_without_thermal_terms_by_ωB97M-V_kJ_per_mol": -31.9, "centre": "Si2", "centre's_charge": 0.59, "centre's_neighbours": [{"atoms": "Si2–Ge5", "group": "GeH₃, which leaves", "length_ang": 4.066, "bond_order": 0, "charge": -0.38}, {"atoms": "Si2–Ge1", "group": "GeH₃", "length_ang": 2.397, "bond_order": 0.95, "charge": 0.21, "angle_from_the_leaving_atom": 75}, {"atoms": "Si2–Ge3", "group": "GeH₃", "length_ang": 2.398, "bond_order": 0.95, "charge": 0.2, "angle_from_the_leaving_atom": 92}, {"atoms": "Si2–Ge4", "group": "GeH₃", "length_ang": 2.391, "bond_order": 0.97, "charge": 0.22, "angle_from_the_leaving_atom": 154}, {"atoms": "Si2–O6", "group": "OH", "length_ang": 1.683, "bond_order": 0.73, "charge": -0.86, "hydrogen_bonds_accepted": 2, "angle_from_the_leaving_atom": 50}]}, {"point": "saddle 2", "what": "Between the two ends of its descents, H22 moves from O6 to Ge5.", "unstable_mode_per_cm": "1365i", "that_mode_mostly_changes": ["O6–H22", "Ge5–H22"], "free_energy_at_25_C_kJ_per_mol": {"ωB97M-V": 40.2, "PBE0-D3(BJ)": 44.8, "r²SCAN-D4": 30.5, "LC-ωPBE-D3(BJ)": 57.8, "ωB97M-V in C-PCM": 31.2}, "energy_without_thermal_terms_by_ωB97M-V_kJ_per_mol": -11.0, "centre": "Si2", "centre's_charge": 0.64, "centre's_neighbours": [{"atoms": "Si2–Ge5", "group": "GeH₃, which leaves", "length_ang": 4.085, "bond_order": 0, "charge": -0.1}, {"atoms": "Si2–Ge1", "group": "GeH₃", "length_ang": 2.402, "bond_order": 0.94, "charge": 0.18, "angle_from_the_leaving_atom": 72}, {"atoms": "Si2–Ge3", "group": "GeH₃", "length_ang": 2.401, "bond_order": 0.93, "charge": 0.17, "angle_from_the_leaving_atom": 109}, {"atoms": "Si2–Ge4", "group": "GeH₃", "length_ang": 2.398, "bond_order": 0.94, "charge": 0.19, "angle_from_the_leaving_atom": 141}, {"atoms": "Si2–O6", "group": "OH", "length_ang": 1.647, "bond_order": 0.82, "charge": -0.94, "hydrogen_bonds_accepted": 2, "angle_from_the_leaving_atom": 43}], "other_changing_bonds": [{"atoms": "Ge5–H22", "length_ang": 1.831, "bond_order": 0.56}, {"atoms": "O6–H22", "length_ang": 1.26, "bond_order": 0.37}]}, {"point": "the products' complex", "molecules": "Ge₃SiH₉O⁻ + GeH₄ + 3 H₂O", "free_energy_at_25_C_kJ_per_mol": {"ωB97M-V": -46.1, "PBE0-D3(BJ)": -28.2, "r²SCAN-D4": -41.3, "LC-ωPBE-D3(BJ)": -35.5, "ωB97M-V in C-PCM": -44.1}, "energy_without_thermal_terms_by_ωB97M-V_kJ_per_mol": -93.6, "centre": "Si2", "centre's_charge": 0.69, "centre's_neighbours": [{"atoms": "Si2–Ge5", "group": "GeH₄, which leaves", "length_ang": 4.722, "bond_order": 0, "charge": 0.39}, {"atoms": "Si2–Ge1", "group": "GeH₃", "length_ang": 2.407, "bond_order": 0.91, "charge": 0.15}, {"atoms": "Si2–Ge3", "group": "GeH₃", "length_ang": 2.409, "bond_order": 0.91, "charge": 0.15}, {"atoms": "Si2–Ge4", "group": "GeH₃", "length_ang": 2.407, "bond_order": 0.92, "charge": 0.15}, {"atoms": "Si2–O8", "group": "O", "length_ang": 1.616, "bond_order": 0.91, "charge": -1.01, "hydrogen_bonds_accepted": 3}], "imaginary_modes_counted_as_real_per_cm": ["21i", "14i"]}], "barrier": {"at_25_C_kJ_per_mol": {"ωB97M-V": 55.5, "PBE0-D3(BJ)": 68.4, "r²SCAN-D4": 63.7, "LC-ωPBE-D3(BJ)": 74.1, "ωB97M-V in C-PCM": 58.2}, "range_over_the_methods_kJ_per_mol": 18.6, "that_range_as_percent_of_ωB97M-V's_barrier": 33, "by_ωB97M-V_it_runs": "from the separate reactants to saddle 1", "its_parts_by_ωB97M-V_kJ_per_mol": {"energy_in_a_vacuum": -103.1, "the_continuum": 88.7, "zero_point_energy": 10.6, "thermal_enthalpy": -2.7, "minus_T_times_entropy": 62.0}, "the_same_rise_by_the_structures'_B3LYP-D4_kJ_per_mol": 70.3}, "rates": [{"celsius": 25, "barrier_by_ωB97M-V_kJ_per_mol": 55.5, "log10_of_the_rate_per_second_with_1_mol_per_L_of_etchant": {"ωB97M-V": 3.1, "PBE0-D3(BJ)": 0.8, "r²SCAN-D4": 1.6, "LC-ωPBE-D3(BJ)": -0.2, "ωB97M-V in C-PCM": 2.6}, "log10_of_the_dilute_rate_constant_from_the_separate_reactants_by_ωB97M-V_L_per_mol_s": 3.1}, {"celsius": 80, "barrier_by_ωB97M-V_kJ_per_mol": 66.4, "log10_of_the_rate_per_second_with_1_mol_per_L_of_etchant": {"ωB97M-V": 3.0, "PBE0-D3(BJ)": 1.5, "r²SCAN-D4": 2.2, "LC-ωPBE-D3(BJ)": 0.6, "ωB97M-V in C-PCM": 3.0}}], "another_path": {"mechanism": "direct: no adduct of the new group was found to lie on the path", "points": ["the reactants' complex", {"point": "saddle 3", "what": "Between the two ends of its descents, Si2–O6 forms, Si2–Ge5 breaks and H24 moves from O6 to O7.", "unstable_mode_per_cm": "122i", "that_mode_mostly_changes": ["Si2–O6"], "free_energy_at_25_C_kJ_per_mol": {"ωB97M-V": 65.9, "PBE0-D3(BJ)": 73.6, "r²SCAN-D4": 67.8, "LC-ωPBE-D3(BJ)": 76.6, "ωB97M-V in C-PCM": 60.2}, "energy_without_thermal_terms_by_ωB97M-V_kJ_per_mol": 4.6, "centre": "Si2", "centre's_charge": 0.15, "centre's_neighbours": [{"atoms": "Si2–Ge5", "group": "GeH₃, which leaves", "length_ang": 2.449, "bond_order": 0.87, "charge": 0.11}, {"atoms": "Si2–Ge1", "group": "GeH₃", "length_ang": 2.383, "bond_order": 0.97, "charge": 0.25, "angle_from_the_leaving_atom": 101}, {"atoms": "Si2–Ge3", "group": "GeH₃", "length_ang": 2.383, "bond_order": 0.97, "charge": 0.26, "angle_from_the_leaving_atom": 101}, {"atoms": "Si2–Ge4", "group": "GeH₃", "length_ang": 2.383, "bond_order": 0.97, "charge": 0.26, "angle_from_the_leaving_atom": 100}, {"atoms": "Si2–O6", "group": "OH", "length_ang": 2.432, "bond_order": 0.13, "charge": -0.99, "hydrogen_bonds_accepted": 1, "angle_from_the_leaving_atom": 178}], "other_changing_bonds": [{"atoms": "O6–H24", "length_ang": 1.453, "bond_order": 0.26}, {"atoms": "O7–H24", "length_ang": 1.061, "bond_order": 0.61}], "other_imaginary_modes_counted_as_real_per_cm": ["6i"]}, "intermediate 2", "saddle 2", "the products' complex"], "barrier_at_25_C_kJ_per_mol": {"ωB97M-V": 65.9, "PBE0-D3(BJ)": 73.6, "r²SCAN-D4": 67.8, "LC-ωPBE-D3(BJ)": 76.6, "ωB97M-V in C-PCM": 60.2}}, "net_reaction": {"about": "That bond's reaction with the neutral reagent, between separate molecules in the continuum with no explicit water, each at 1 mol/L but for water, which is pure. Against eight measured equilibria, ωB97M-V's net reactions are 28 kJ/mol (109%) too favourable for the four in which HF replaces a borate's OH, and 6 (47%) off on average for the rest.", "smiles": "O + [GeH3][Si]([GeH3])([GeH3])[GeH3] >> O[Si]([GeH3])([GeH3])[GeH3] + [GeH4]", "free_energy_at_25_C_kJ_per_mol": {"ωB97M-V": -40.4, "PBE0-D3(BJ)": -23.0, "r²SCAN-D4": -36.6, "LC-ωPBE-D3(BJ)": -29.8, "CCSD(T)": -34.1, "ωB97M-V in C-PCM": -44.6}, "energy_without_thermal_terms_by_ωB97M-V_kJ_per_mol": -18.7}, "starts_in_the_search": 9123, "series": ["Si–GeH₃, with H or GeH₃ on the centre, in which what changes is the number of GeH₃ groups on the centre", "Si–GeH₃, with OH or GeH₃ on the centre, in which what changes is the number of GeH₃ groups on the centre", "Si–GeH₃, with F or GeH₃ on the centre, in which what changes is the number of GeH₃ groups on the centre", "Si–GeH₃, with GeH₃ or OSiH₃ on the centre, in which what changes is the number of OSiH₃ groups on the centre", "Si(GeH₃)₃–GeH₃ with each etchant"], "structures_ang": {"the separate cluster": ["Ge 1.841 -1.456 0.457", "Si -0.002 -0.003 0.002", "Ge -2.052 -1.191 0.312", "Ge 0.139 0.776 -2.253", "Ge 0.071 1.870 1.486", "H 1.792 -1.970 1.913", "H 1.818 -2.680 -0.484", "H 3.182 -0.719 0.255", "H -2.167 -1.719 1.758", "H -2.137 -2.396 -0.649", "H -3.263 -0.273 0.038", "H 0.094 -0.407 -3.244", "H -1.035 1.722 -2.582", "H 1.457 1.546 -2.484", "H 1.375 2.672 1.290", "H -1.120 2.818 1.228", "H 0.008 1.409 2.958"], "the reactants' complex": ["Ge 2.632 -1.494 0.881", "Si 0.716 -0.198 1.484", "Ge -1.254 -1.427 0.905", "Ge 0.718 0.131 3.852", "Ge 0.827 1.953 0.440", "O -0.558 2.842 -3.248", "O -3.239 -1.293 -2.553", "O 0.520 -0.692 -2.641", "O -1.634 0.726 -2.152", "H 3.939 -0.721 1.156", "H 2.596 -1.857 -0.620", "H 2.676 -2.810 1.688", "H -1.519 -2.501 1.984", "H -2.490 -0.508 0.835", "H -1.101 -2.149 -0.449", "H 1.990 0.882 4.303", "H 0.671 -1.222 4.595", "H -0.506 0.961 4.297", "H 1.369 1.875 -1.001", "H 1.775 2.863 1.254", "H -0.561 2.624 0.406", "H -0.984 2.026 -2.813", "H -2.911 -1.975 -1.949", "H -2.622 -0.500 -2.389", "H 0.688 -1.259 -1.874", "H -0.306 -0.156 -2.394", "H 0.287 2.941 -2.784", "H -1.719 0.941 -1.212"], "saddle 1": ["Ge -1.354 1.261 -0.751", "Si -0.811 -0.687 0.520", "Ge 0.132 -0.375 2.689", "Ge -0.289 -2.678 -0.688", "Ge -3.105 -1.281 1.209", "O 2.354 2.127 0.673", "O 2.525 2.871 -2.024", "O 1.334 -0.125 -0.138", "O 1.675 0.280 -2.690", "H -0.420 2.458 -0.475", "H -1.290 0.969 -2.269", "H -2.800 1.736 -0.457", "H -0.813 -0.835 3.829", "H 1.457 -1.154 2.861", "H 0.444 1.117 2.946", "H 1.052 -3.297 -0.226", "H -1.370 -3.779 -0.536", "H -0.157 -2.387 -2.201", "H -3.200 -2.587 2.059", "H -3.822 -0.208 2.086", "H -4.099 -1.527 0.031", "H 1.670 2.572 1.195", "H 2.480 2.739 -1.050", "H 2.224 2.001 -2.374", "H 1.936 1.238 0.401", "H 1.935 -0.827 0.153", "H 1.526 0.077 -1.703", "H 0.785 0.300 -3.071"], "intermediate 1": ["Ge -1.263 1.279 -0.674", "Si -0.231 -0.590 0.390", "Ge -0.038 -0.543 2.770", "Ge -0.396 -2.722 -0.671", "Ge -3.016 -1.199 1.061", "O 2.236 2.372 0.650", "O 2.935 2.827 -2.058", "O 1.445 -0.156 -0.062", "O 1.919 0.268 -2.728", "H -0.275 2.214 -1.420", "H -2.310 0.814 -1.713", "H -2.009 2.153 0.360", "H -0.437 -1.894 3.409", "H 1.407 -0.233 3.252", "H -0.952 0.539 3.390", "H 0.951 -3.195 -1.287", "H -0.849 -3.828 0.310", "H -1.423 -2.695 -1.828", "H -3.322 -2.431 2.015", "H -3.912 -0.117 1.802", "H -4.032 -1.566 -0.104", "H 1.416 2.842 0.867", "H 2.720 2.782 -1.101", "H 2.597 1.970 -2.400", "H 1.944 1.452 0.435", "H 2.125 -0.775 0.251", "H 1.726 0.074 -1.776", "H 1.046 0.356 -3.139"], "held point 1": ["Ge 1.335 -0.925 0.722", "Si -0.215 0.603 -0.283", "Ge 0.487 1.186 -2.497", "Ge -2.459 -0.256 -0.299", "Ge -0.356 -3.355 -2.826", "O -1.649 -0.727 3.430", "O 0.132 1.411 3.431", "O -0.136 1.978 0.714", "O 2.543 2.910 0.952", "H 2.070 -1.735 -0.363", "H 0.623 -1.912 1.668", "H 2.386 -0.142 1.540", "H 0.412 -0.049 -3.416", "H 1.939 1.710 -2.499", "H -0.420 2.287 -3.089", "H -2.572 -1.568 0.501", "H -3.403 0.786 0.344", "H -2.943 -0.520 -1.739", "H -0.431 -4.848 -3.429", "H -0.994 -2.691 -4.146", "H 1.155 -3.128 -3.334", "H -0.993 0.009 3.432", "H 0.059 1.693 2.493", "H 1.041 1.086 3.515", "H -0.759 2.703 0.540", "H -1.441 -1.232 2.630", "H 2.988 2.067 1.128", "H 1.599 2.661 0.880"], "intermediate 2": ["Ge -0.789 -0.817 -2.882", "Si 0.251 0.130 -0.941", "Ge 0.136 2.523 -1.038", "Ge 2.542 -0.543 -0.826", "Ge -3.700 -0.154 -0.023", "O -0.492 -0.410 0.469", "O 0.616 -2.557 1.934", "O 2.424 -0.744 3.174", "O 0.420 1.072 2.643", "H 0.121 -0.600 -4.112", "H -1.004 -2.336 -2.709", "H -2.155 -0.169 -3.187", "H 0.927 3.066 -2.249", "H -1.322 3.014 -1.162", "H 0.738 3.149 0.241", "H 2.687 -2.073 -0.693", "H 3.267 0.116 0.367", "H 3.263 -0.101 -2.118", "H -4.870 -0.008 1.055", "H -4.143 1.104 -0.900", "H -4.458 -1.233 -0.923", "H -1.512 -0.373 0.428", "H 1.294 -2.028 2.406", "H 0.157 -1.888 1.385", "H 1.778 -0.013 3.007", "H 3.116 -0.610 2.508", "H 0.019 0.567 1.898", "H 0.687 1.916 2.245"], "saddle 2": ["Ge -0.853 -0.539 -2.904", "Si 0.286 0.183 -0.917", "Ge 0.581 2.562 -1.059", "Ge 2.463 -0.823 -0.914", "Ge -3.589 -0.635 0.083", "O -0.549 -0.217 0.445", "O 0.435 -2.294 1.979", "O 2.235 -0.440 3.222", "O 0.181 1.278 2.581", "H 0.026 -0.260 -4.146", "H -1.151 -2.056 -2.882", "H -2.198 0.191 -3.124", "H 1.419 2.971 -2.292", "H -0.776 3.298 -1.160", "H 1.303 3.117 0.193", "H 2.396 -2.367 -0.877", "H 3.307 -0.369 0.300", "H 3.248 -0.425 -2.186", "H -4.488 -0.946 1.339", "H -4.397 0.562 -0.547", "H -4.037 -1.802 -0.876", "H -1.791 -0.385 0.319", "H 1.110 -1.788 2.477", "H 0.035 -1.606 1.395", "H 1.561 0.254 3.015", "H 2.908 -0.338 2.532", "H -0.143 0.753 1.800", "H 0.476 2.121 2.203"], "the products' complex": ["Ge 2.549 -0.549 -0.508", "Si 0.423 -0.789 0.595", "Ge 0.550 -2.893 1.762", "Ge 0.327 0.897 2.310", "Ge -0.188 3.554 -1.155", "O -0.416 -0.140 -2.969", "O -2.126 -3.020 -0.894", "O -0.832 -0.742 -0.421", "O -2.900 0.804 0.178", "H 2.735 0.816 -1.213", "H 3.716 -0.691 0.501", "H 2.763 -1.638 -1.589", "H 0.650 -4.093 0.785", "H -0.695 -3.153 2.646", "H 1.783 -2.974 2.695", "H -0.933 0.754 3.199", "H 0.314 2.341 1.754", "H 1.550 0.794 3.254", "H -0.451 4.076 -2.580", "H 0.787 4.503 -0.437", "H -1.517 3.513 -0.379", "H 0.419 2.148 -1.223", "H -0.565 -0.357 -2.003", "H -1.497 -3.720 -0.666", "H -1.629 -2.170 -0.713", "H -0.129 0.784 -2.962", "H -2.578 1.712 0.080", "H -2.109 0.232 -0.048"], "saddle 3": ["Ge 0.427 -2.771 -0.086", "Si 0.544 -0.641 -1.147", "Ge -1.277 -0.066 -2.573", "Ge 1.550 1.123 0.100", "Ge 2.300 -1.055 -2.802", "O -1.247 -0.228 0.446", "O -2.128 2.102 0.771", "O -1.354 2.200 3.341", "O -0.316 -0.358 3.560", "H 1.505 -3.757 -0.606", "H 0.625 -2.659 1.443", "H -0.945 -3.441 -0.328", "H -1.828 1.345 -2.269", "H -2.450 -1.063 -2.424", "H -0.870 -0.075 -4.069", "H 1.639 0.786 1.606", "H 2.998 1.429 -0.369", "H 0.756 2.442 -0.032", "H 3.667 -1.474 -2.184", "H 1.967 -2.188 -3.818", "H 2.637 0.178 -3.693", "H -0.950 -0.462 1.339", "H -1.544 2.687 0.266", "H -1.750 1.126 0.600", "H -1.681 2.222 2.397", "H -2.144 2.332 3.887", "H -0.682 0.558 3.506", "H 0.554 -0.293 3.137"]}, "run_times": ["search by a learned potential (OrbMol-v2) plus a model of solvation (28 atoms): 892 s on 32 vCPUs (AMD EPYC).", "convergence of saddles, with the descents to their ends, by B3LYP-D4 in C-PCM water, in PySCF, 4 runs (28 atoms): 1,130 to 2,316 s each on 16 vCPUs (AMD EPYC).", "relaxation of the lowest candidates by B3LYP-D4 in C-PCM water, in PySCF, 5 runs (28 atoms): 250 to 985 s each on 16 vCPUs (AMD EPYC, Intel Xeon).", "vibrations by B3LYP-D4 in C-PCM water, in PySCF, 8 runs (28 atoms): 736 to 953 s each on 32 vCPUs (AMD EPYC, Intel Xeon).", "search by a learned potential (OrbMol-v2) plus a model of solvation, 3 runs (11 to 17 atoms): 23 to 298 s each on 16 vCPUs (AMD EPYC).", "relaxation of the lowest candidates by B3LYP-D4 in C-PCM water, in PySCF, 2 runs (15 to 17 atoms): 36 to 55 s each on 8 vCPUs (AMD EPYC, Intel Xeon).", "vibrations by B3LYP-D4 in C-PCM water, in PySCF, 2 runs (15 to 17 atoms): 199 to 313 s each on 16 vCPUs (Intel Xeon).", "relaxation of the lowest candidates by B3LYP-D4 in C-PCM water, in PySCF, 3 runs (3 to 11 atoms): 17 to 108 s each on 4 vCPUs (AMD EPYC).", "vibrations by B3LYP-D4 in C-PCM water, in PySCF, 3 runs (3 to 11 atoms): 7 to 101 s each on 4 vCPUs (AMD EPYC).", "search by a learned potential (OrbMol-v2) plus a model of solvation, 2 runs (3 to 5 atoms): 10 to 15 s each on 4 vCPUs (AMD EPYC).", "def2-TZVPD single points in PySCF, in four functionals in SMD water, and in ωB97M-V also in C-PCM and a vacuum, 8 runs (28 atoms): 622 to 903 s each on 8 vCPUs (AMD EPYC, Intel Xeon).", "def2-TZVPD single points in PySCF, in four functionals in SMD water, and in ωB97M-V also in C-PCM and a vacuum, 5 runs (3 to 17 atoms): 18 to 274 s each on 4 vCPUs (AMD EPYC)."]}